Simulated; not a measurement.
{"formula": "Co2Pt", "space_group": "Pnma", "property": "magnetocrystalline anisotropy and orbital moments", "method": {"name": "r²SCAN with spin–orbit coupling, in the projected form, by second variation, summed by tetrahedra, without the spins' canting", "program": "dft", "known_error": "On 20 ferromagnetic metals in our tests, given their measured structures and orders, it had the measured easy direction for 16 and the anisotropy constant within a factor of two for 10, but another order can reverse its sign. r²SCAN has no unique form for spins that can tilt. On 60 random magnets with small cells, in the DFT code but with smearing, older PAW data and coarser k-meshes, the spin–orbit part in its multicollinear form, which we trust less, differed from the projected form's by a median of 21%, and had the other sign for 6."}, "notes": ["The anisotropy field is 2K/M, the magnetic hardness is √(K/μ₀M²), and the bound on the energy product is for a coercivity as large as that field.", "The anisotropy is for 0 K, and includes the dipolar energy. We haven't tested the orbital moments against measurements.", "An element's sites are numbered as they come in the structure.", "The remaining notes are on the crystal's structure and ground state.", "r²SCAN puts the magnetic metals Cr, Fe and Co too low in energy beside many of their compounds, so one that has been made can seem unstable, most of all where that element is among its competing phases.", "r²SCAN can give a metal moments that are too large, or that the real one lacks, and can choose the wrong order."], "caution": "Some of these results are doubtful; see the notes after them.", "values": {"anisotropy_constant_MJ_per_m3": 0.22, "anisotropy_energy_meV_per_magnetic_atom": 0.026, "easy_axis": "b", "hard_axis": "c", "direction_is_clear_of_the_k_point_error": true, "anisotropy_field_T": 0.43, "magnetic_hardness_parameter": 0.4, "bound_on_the_energy_product_kJ_per_m3": 304, "spin_magnetisation_T": 1.32, "orbital_moments_μB": {"spins along b": {"Co1": 0.084, "Co2": 0.072, "Pt": 0.095}, "spins along a": {"Co1": 0.056, "Co2": 0.077, "Pt": 0.086}}}, "structure": {"cell": {"a": 5.188, "b": 3.75, "c": 7.731}, "sites": [["Co", "4c", 0.1098, 0.25, 0.2415], ["Co", "4c", 0.12, 0.25, 0.9198], ["Pt", "4c", 0.1333, 0.25, 0.5884]], "relaxed_in": "r²SCAN", "starting_structure": "a calculated one from the Alexandria database"}, "ground_state": {"method": "r²SCAN", "program": "dft", "energy_above_hull_meV_per_atom": 40, "magnetic_order": "ferromagnetic"}, "notes_on_the_results": {"notes": ["Spin–orbit coupling is added to the collinear state by second variation. In r²SCAN the spin moments within atomic spheres are Co1 2.05, Co2 2.14, Pt 0.34 μB. The magnetic atoms are taken to be those of Co1 and Co2.", "The easiest direction is b. Spins along a cost 0.0263 meV per magnetic atom more, and along c, the hardest, 0.0921. The barrier between the first two is K = 0.224 MJ/m³, to within about 0.104 from the k-points and how they are summed.", "In meV per magnetic atom, the energy along a less that along b is made of +0.042 from spin–orbit coupling in second variation with smearing, −0.022 from removing the smearing and +0.006 from the dipolar fields between the atoms (without a sample's shape). Half the change in each element's spin–orbit energy is Co +0.261, Pt −0.193. That splits what two elements cause together equally between them, and would add up to the first part if second order were exact. The shares leave out what removing the smearing adds, so they are at best a rough guide to which element causes the anisotropy.", "Orbital moments are means over a site's atoms, projected on orthogonalised (Löwdin) atomic orbitals, in second variation, and positive where parallel to the atom's spin.", "The elements' parts nearly cancel, so second variation may be far off a self-consistent result.", "The dipolar part is summed over the spin density of the run without spin–orbit coupling. It leaves out each atom's field on itself, taking an atom to be all the points that lie nearest to it. With touching spheres as the atoms, it would be +0.0054 meV per magnetic atom, in place of +0.0056.", "In its projected form, r²SCAN sees the spin density only along the direction that is being tested, so a tilt of the spins away from that direction has no exchange field. Symmetry lets the spins cant when they lie along some of these directions. The projected form leaves out the energy of that canting, which can exceed the whole anisotropy, and reverse its sign.", "The finest k-mesh has 6,912 points. The directions' energies are summed on it by tetrahedra, which have no smearing but converge more slowly with the k-mesh. The density, the spin and orbital moments and the elements' shares have a Gaussian smearing of 0.1 eV. The PAW data and the cutoff, of 627 eV, are the defaults of the DFT code."]}, "run_times": {"this_property": ["r²SCAN single point (12 atoms, 256 k-points, spin-polarised): 47 s on 8 vCPUs (Intel Xeon).", "NumPy and SciPy, dipolar sum over the spin density: 6 s on 8 vCPUs (Intel Xeon).", "r²SCAN single point with force-theorem magnetic anisotropy, continued from the converged state, 2 runs (12 atoms, 256 k-points, spin-polarised): 3.9 min (2,048-point k-mesh for the non-self-consistent bands) and 9.2 min (6,912-point k-mesh for the non-self-consistent bands) on 8 vCPUs (Intel Xeon).", "Together these used 1.9 vCPU-hours."]}}